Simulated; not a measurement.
{"formula": "C6H8N10", "space_group": "P2_1/c", "property": "relaxed structure and formation energy", "method": {"name": "r²SCAN+rVV10", "program": "dft", "known_error": "On molecular and organic crystals with hydrogen in our tests, none with a Hubbard U, it put 14 formation energies 0.1 eV per atom below their measured enthalpies, and made volumes 5% too small, on average. Its competing phases and elements may have used any of our builds. Put on one zero, their energies agreed within 0.13 meV per atom in nine of ten, but about one magnetic run in fifty ended in another state."}, "notes": ["The hull is built from a list of measured and predicted phases of these elements, in the same method. Most of those were relaxed by a learned potential and then loosely by DFT, which in a few left the potential's cell as it was.", "The formation energy leaves out zero-point energy, which matters with so much hydrogen, and in our tests those of compounds rich in N–H bonds lay 0.06 to 0.19 eV per atom below their measured enthalpies.", "The cohesive energy is relative to free atoms, and not to free molecules.", "An organic compound can lie far above the hull and still keep, since its bonds change only over high barriers.", "The groups are judged by their atoms' distances, and leave out bonds to metals.", "A label such as C1 counts that element's sites, in the structure's order.", "The formation energy is relative to graphite, H₂ molecules and N₂ molecules.", "Our list of phases has no other structure of this formula, so none was compared.", "In a crystal of molecules, the gap in r²SCAN+rVV10 was typically 35 to 45% narrower than by G₀W₀ in our tests."], "values": {"formation_energy_eV_per_atom": -0.155, "energy_above_hull_meV_per_atom": 41, "cohesive_energy_eV_per_atom": 4.86, "band_gap_eV": 2.97, "gap_is_direct": false, "least_direct_gap_eV": 3.08, "density_g_per_cm3": 1.62, "volume_Å3_per_atom": 9.4, "magnetic_order": "none", "covalent_groups_of_non_metals_per_formula_unit": {"C6H8N10": 1}, "dimensions_of_bonding": 0, "is_polar": false, "nearest_neighbours_Å": {"H–N": 1.01, "C–N": 1.32}, "neighbours": {"C1": "2 N at 1.32 and 1.33 Å (127° apart) and 1 C at 1.50 Å", "C2 and C3": "3 N at 1.33 to 1.35 Å", "H1": "1 N at 1.01 Å, facing 1 N at 2.75 Å (N–H···N 128°, beyond van der Waals contact)", "H2": "1 N at 1.02 Å, facing 1 N at 1.94 Å (N–H···N 172°)", "H3 and H4": "1 N at 1.02 Å, facing 1 N at 2.08 to 2.18 Å (N–H···N 138 to 177°)", "N1, N3 and N4": "2 C at 1.32 to 1.35 Å (114 to 115° apart)", "N2 and N5": "2 H at 1.01 to 1.02 Å (117 to 118° apart) and 1 C at 1.33 Å"}, "lowest_mixture_of_other_formulas": [{"formula": "C3H6N6", "space_group": "P2_1/c", "share_of_atoms": 0.833, "formation_energy_eV_per_atom": -0.23}, {"formula": "N2", "space_group": "P4_2/mnm", "share_of_atoms": 0.083, "formation_energy_eV_per_atom": -0.047, "structure_is_from": "the Materials Project"}, {"formula": "C", "share_of_atoms": 0.083}], "energy_above_that_mixture_meV_per_atom": 41}, "measured": ["Measured at 100 K: a = 6.032 Å, b = 7.796 Å, c = 10.531 Å and β = 105.90° (Larsen et al., Acta Crystallographica B, 2019; COD 2108437). The relaxed volume is 5.3% smaller. In the measured cell, the relaxed fractional coordinates put every atom but H within 0.22 Å of its measured place, and every H within 0.36 Å. A measured place of H is often rough, above all where it was found with X-rays, which hardly see H and put it too near the atom that it is bonded to.", "Measured: volume 9.92 Å³/atom (100 K, diffraction)."], "structure": {"cell": {"a": 5.88, "b": 7.877, "c": 10.015, "beta": 103.52}, "sites": [["C", "4e", 0.0903, 0.0689, 0.0152], ["C", "4e", 0.2089, 0.1697, 0.4727], ["C", "4e", 0.4224, 0.1736, 0.1487], ["H", "4e", 0.0572, 0.0267, 0.3098], ["H", "4e", 0.3165, 0.5543, 0.9091], ["H", "4e", 0.2901, 0.7469, 0.7039], ["H", "4e", 0.3884, 0.546, 0.1899], ["N", "4e", 0.0487, 0.2058, 0.936], ["N", "4e", 0.1772, 0.0261, 0.4], ["N", "4e", 0.273, 0.0409, 0.1186], ["N", "4e", 0.3948, 0.1781, 0.5804], ["N", "4e", 0.3919, 0.6534, 0.2465]], "relaxed_in": "r²SCAN+rVV10", "before_relaxation": {"source": "a measured one from the Crystallography Open Database", "space_group": "P2_1/c", "cell": {"a": 6.032, "b": 7.796, "c": 10.531, "beta": 105.9}, "sites": [["C", "4e", 0.0882, 0.0714, 0.0166], ["C", "4e", 0.204, 0.1674, 0.4725], ["C", "4e", 0.4082, 0.1861, 0.152], ["H", "4e", 0.0561, 0.0191, 0.3258], ["H", "4e", 0.2673, 0.5622, 0.9204], ["H", "4e", 0.3153, 0.7435, 0.7181], ["H", "4e", 0.3963, 0.5774, 0.1936], ["N", "4e", 0.0478, 0.2064, 0.9353], ["N", "4e", 0.1721, 0.025, 0.3976], ["N", "4e", 0.2591, 0.0499, 0.1242], ["N", "4e", 0.3838, 0.1688, 0.5809], ["N", "4e", 0.4146, 0.6717, 0.2412]]}}, "notes_on_the_results": {"notes": ["DFT reaches this structure both by itself and after a learned potential has taken the relaxation's first steps. No distortion of lower symmetry was looked for, except any that an order of spins or orbitals brings, so the crystal may be unstable against one.", "Its volume ends 5% smaller than in the measured structure from which it began. The calculation leaves out thermal and zero-point expansion.", "The strongest bonds, judged by their lengths, form separate C₆H₈N₁₀ groups, and the shortest contact between those is H–N at 1.94 Å. Between atoms other than H it is N–N at 2.95 Å.", "The relaxed crystal is itself among the listed phases, and the Materials Project or the COD lists a sample in its space group.", "No moments survive from a start with parallel spins.", "The band gap is indirect, from the zone-boundary point k = (0, 0.5, 0) to the zone-boundary point k = (0.5, 0, 0). The least direct gap lies at a point near k = (0.48, 0, 0.14). Here k is in the reciprocal axes of the conventional cell."]}, "run_times": {"relaxation_and_ground_state": ["The learned potential PET-MAD, first guess at the structure, which DFT may not use (48 atoms): 25 s on 4 vCPUs (AMD EPYC).", "r²SCAN+rVV10 single point, 2 runs (48 atoms, 24 k-points, spin-polarised): 25 to 36 s each on 4 vCPUs (Intel Xeon 6975P-C).", "r²SCAN+rVV10 relaxation, 3 runs (48 atoms): from 25 s (16 k-points, 5 steps) to 83 s (16 k-points, 10 steps) on 4 vCPUs, summing to 3.1 min.", "r²SCAN+rVV10 relaxation, 2 runs (48 atoms, 2 steps): 3 s (24 k-points) and 3 s (90 k-points) on one H100 GPU.", "r²SCAN+rVV10 single point with band energies (48 atoms, 24 k-points, bands at 82 k-points): 13 s on 16 vCPUs (AMD EPYC).", "r²SCAN+rVV10 single point with band energies, 2 runs (48 atoms, 24 k-points): 18 s (bands at 19 k-points) and 49 s (bands at 30 k-points) on 4 vCPUs.", "Together these used 26 vCPU-minutes and 6 s of an H100."]}}